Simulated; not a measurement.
{"material": "amorphous BeHfO₃ on 4H-SiC", "family": "amorphous insulators on GaN and silicon carbide", "design": {"channel": "4H-SiC", "host": "Hf", "guest": "Be", "share": 0.5, "nitrogen": 0}, "what": "one cell of amorphous BeHfO₃", "formula": "Be23Hf23O69", "method": "Quenched from the melt with the learned potential PET-MAD, which also gave the vibrations, and relaxed with its cell in r²SCAN (our DFT code). The gap with vibrations is from one snapshot, so its difference from the gap at rest is noisy. A gap is at Γ. It passes over one filled level for every 20 anions, and up to as many empty ones that are spread over fewer than ten atoms. The optical permittivity is from r²SCAN in VASP.", "check_against_measurements": {"summary": "Barriers for holes were compared with 18 photoemission values from three groups, mostly of simple oxides on GaN. A change of insulator within one group's values was 0.63 eV off, against 1.03 eV for predicting no change, but among the metal oxides alone it was hardly better than predicting no change. Barriers for electrons failed the same check (1.6 eV off, no better than no change), and oxynitrides, the interface's own dipole and the other properties are unchecked.", "properties": {"barrier for holes": {"bar": "missed, with an error in a change of 0.63 eV, where 0.5 was allowed and predicting no change gives 1.03", "least_change_taken_as_resolved": "0.65 eV"}}, "failed": {"barrier for electrons": "an error in a change of 1.63 eV, against a bar of 0.50 and 1.60 for predicting no change"}}, "known_limit": "Against 12 measured cases on GaN and SiC, ten of this method's conduction edges were within about 0.8 eV, as often high as low. MgO's was about 3 eV too low, and that of an oxide of Al and Ti 1.5 eV too high. So a change in the barrier for electrons between insulators was no better than predicting none.", "caveats": ["By our own rule, a cell is partly crystallised if its cations' strongest Bragg peak is over half a perfect crystal's. Glassy ones have 0.15 to 0.4 of it, and some lie between.", "The hybrid's gaps of these glasses can miss those of real films by about 2 eV either way. Silica's is 9.9 eV against a measured 8.9 (Afanas'ev and Stesmans, 2000), and MgO's barriers on GaN are 2.3 eV for holes and 0.1 for electrons, against a measured 1.2 and 2.8 (Supardan and colleagues, 2019)."], "quench_ps": 15.0, "partly_crystallised": false, "density_g_cm3": 7.078, "optical_permittivity_zz": 3.666, "gap_ev": {"r2scan": 4.646, "hse06": 5.785, "dielectric_dependent_pbe0": 6.771, "dielectric_dependent_pbe0_with_vibrations": 6.531}, "cations": {"Be": {"anions_around": 3.652, "median_bond_angstrom": 1.608}, "Hf": {"anions_around": 6.348, "median_bond_angstrom": 2.104}}, "largest_force_left_ev_angstrom": 0.026, "structure_from_learned_potential": {"lattice_angstrom": [[10.852, 0.0, 0.0], [0.0, 10.852, 0.0], [0.0, 0.0, 10.852]], "sites_fractional": [["O", 0.3966, 0.7024, 0.2252], ["O", 0.6047, 0.4857, 0.4699], ["O", 0.5372, 0.875, 0.3482], ["O", 0.048, 0.7032, 0.6083], ["Be", 0.7394, 0.8813, 0.8223], ["Be", 0.8512, 0.8881, 0.6001], ["Be", 0.838, 0.5784, 0.9519], ["Be", 0.8017, 0.4468, 0.1546], ["O", 0.0484, 0.3703, 0.4239], ["Hf", 0.0062, 0.1465, 0.0509], ["O", 0.5776, 0.7915, 0.5855], ["Hf", 0.7077, 0.0135, 0.0732], ["Hf", 0.2301, 0.2983, 0.486], ["O", 0.939, 0.7534, 0.2447], ["Be", 0.3088, 0.8325, 0.7103], ["Hf", 0.5745, 0.7575, 0.1975], ["Be", 0.3758, 0.3539, 0.2307], ["O", 0.9979, 0.2199, 0.6731], ["O", 0.0414, 0.764, 0.9768], ["Be", 0.0803, 0.7594, 0.2995], ["O", 0.8471, 0.8178, 0.7244], ["Be", 0.5283, 0.0554, 0.863], ["O", 0.6503, 0.6279, 0.2998], ["Be", 0.7698, 0.6873, 0.7513], ["O", 0.5545, 0.0374, 0.5165], ["O", 0.1111, 0.1456, 0.4684], ["Be", 0.8269, 0.4969, 0.7027], ["Hf", 0.291, 0.5417, 0.743], ["O", 0.1702, 0.5264, 0.1055], ["O", 0.3733, 0.5849, 0.4442], ["O", 0.177, 0.8621, 0.7884], ["O", 0.5513, 0.2103, 0.7029], ["O", 0.3134, 0.966, 0.267], ["Be", 0.3177, 0.6969, 0.5066], ["O", 0.9798, 0.2937, 0.9213], ["O", 0.8016, 0.1521, 0.7963], ["O", 0.4291, 0.8298, 0.8015], ["O", 0.6233, 0.9729, 0.7714], ["O", 0.5639, 0.8454, 0.0243], ["Hf", 0.0869, 0.4307, 0.2371], ["Hf", 0.7018, 0.1054, 0.6447], ["Hf", 0.5842, 0.254, 0.1246], ["O", 0.8691, 0.1143, 0.388], ["Hf", 0.7897, 0.3057, 0.9054], ["O", 0.5651, 0.1022, 0.992], ["O", 0.269, 0.7983, 0.4225], ["O", 0.6088, 0.3438, 0.9624], ["O", 0.186, 0.4511, 0.6103], ["Hf", 0.2064, 0.6759, 0.0181], ["O", 0.7314, 0.4025, 0.7606], ["Hf", 0.2206, 0.0041, 0.9021], ["Be", 0.6466, 0.7213, 0.9667], ["Hf", 0.4869, 0.4866, 0.9513], ["O", 0.4416, 0.2226, 0.2406], ["O", 0.0448, 0.2647, 0.1731], ["O", 0.4208, 0.3509, 0.5311], ["O", 0.7915, 0.8498, 0.4746], ["O", 0.8665, 0.6107, 0.4377], ["Hf", 0.9019, 0.8187, 0.0762], ["Be", 0.9359, 0.1032, 0.7424], ["O", 0.8752, 0.0253, 0.624], ["Hf", 0.0292, 0.742, 0.7798], ["O", 0.0829, 0.6089, 0.3458], ["Be", 0.2893, 0.3137, 0.9783], ["O", 0.629, 0.0943, 0.2286], ["O", 0.4795, 0.4819, 0.7587], ["O", 0.2537, 0.363, 0.3093], ["O", 0.3544, 0.6169, 0.9237], ["Hf", 0.3982, 0.1131, 0.6416], ["O", 0.7854, 0.6929, 0.0197], ["O", 0.181, 0.7869, 0.1917], ["O", 0.3934, 0.3635, 0.0681], ["Hf", 0.5943, 0.3853, 0.633], ["Be", 0.5624, 0.8929, 0.4905], ["O", 0.3079, 0.699, 0.6472], ["O", 0.2629, 0.3891, 0.8599], ["Be", 0.6121, 0.4809, 0.3055], ["O", 0.734, 0.8695, 0.1992], ["O", 0.3101, 0.8674, 0.0128], ["O", 0.6819, 0.3883, 0.214], ["O", 0.7301, 0.5965, 0.6459], ["Be", 0.4543, 0.4643, 0.4451], ["Be", 0.5563, 0.8191, 0.7341], ["Hf", 0.4738, 0.0605, 0.3299], ["Be", 0.9254, 0.6177, 0.3053], ["Be", 0.3957, 0.5868, 0.3065], ["Be", 0.2301, 0.9195, 0.1403], ["O", 0.9177, 0.436, 0.6107], ["O", 0.5733, 0.6152, 0.0423], ["O", 0.3042, 0.9524, 0.6086], ["Hf", 0.6994, 0.668, 0.4836], ["Be", 0.4356, 0.8354, 0.9435], ["O", 0.6587, 0.749, 0.8244], ["O", 0.8064, 0.9239, 0.9431], ["Hf", 0.1224, 0.2701, 0.8025], ["O", 0.878, 0.6018, 0.8156], ["O", 0.0524, 0.9002, 0.3784], ["O", 0.2067, 0.1976, 0.9608], ["O", 0.251, 0.2139, 0.6688], ["O", 0.8219, 0.4569, 0.0142], ["Be", 0.3014, 0.7976, 0.2837], ["Hf", 0.8777, 0.9464, 0.3338], ["O", 0.0496, 0.0769, 0.8448], ["O", 0.1416, 0.6077, 0.8385], ["O", 0.9087, 0.0024, 0.1468], ["Hf", 0.9318, 0.2447, 0.5054], ["O", 0.3868, 0.0661, 0.827], ["O", 0.1376, 0.0068, 0.0721], ["Hf", 0.0295, 0.5463, 0.5212], ["Hf", 0.2091, 0.9816, 0.4452], ["O", 0.7899, 0.1866, 0.0564], ["O", 0.7385, 0.2609, 0.5531], ["O", 0.3424, 0.13, 0.4513], ["O", 0.9103, 0.4966, 0.2281], ["O", 0.4647, 0.4619, 0.2849]]}, "structure_after_r2scan": {"lattice_angstrom": [[10.783, -0.103, -0.115], [-0.103, 10.8, -0.189], [-0.115, -0.189, 10.918]], "sites_fractional": [["O", 0.3923, 0.7005, 0.2191], ["O", 0.6096, 0.4813, 0.4622], ["O", 0.5374, 0.8748, 0.3442], ["O", 0.047, 0.7037, 0.6125], ["Be", 0.7392, 0.88, 0.8228], ["Be", 0.8499, 0.8854, 0.6019], ["Be", 0.8365, 0.5792, 0.9506], ["Be", 0.7995, 0.4471, 0.1529], ["O", 0.0481, 0.3709, 0.4225], ["Hf", 0.0013, 0.1454, 0.0474], ["O", 0.5743, 0.7882, 0.5817], ["Hf", 0.7088, 0.0123, 0.077], ["Hf", 0.2327, 0.3015, 0.4869], ["O", 0.936, 0.7504, 0.2441], ["Be", 0.304, 0.8371, 0.7083], ["Hf", 0.5749, 0.7534, 0.193], ["Be", 0.3747, 0.3506, 0.2348], ["O", 0.9994, 0.2221, 0.6758], ["O", 0.0416, 0.759, 0.9789], ["Be", 0.0787, 0.7617, 0.3005], ["O", 0.844, 0.815, 0.7239], ["Be", 0.5238, 0.0338, 0.8663], ["O", 0.6499, 0.6273, 0.2981], ["Be", 0.7657, 0.6841, 0.7502], ["O", 0.5543, 0.033, 0.5186], ["O", 0.1113, 0.1482, 0.4704], ["Be", 0.8294, 0.4948, 0.7051], ["Hf", 0.2953, 0.5487, 0.7388], ["O", 0.1758, 0.5238, 0.1074], ["O", 0.3822, 0.5926, 0.4408], ["O", 0.1743, 0.8635, 0.7889], ["O", 0.554, 0.2174, 0.6971], ["O", 0.3139, 0.9665, 0.2659], ["Be", 0.323, 0.7027, 0.5036], ["O", 0.9809, 0.297, 0.9222], ["O", 0.8041, 0.1518, 0.7959], ["O", 0.4265, 0.8349, 0.7985], ["O", 0.6235, 0.9695, 0.77], ["O", 0.5593, 0.8328, 0.0224], ["Hf", 0.089, 0.4322, 0.2379], ["Hf", 0.7006, 0.1061, 0.6439], ["Hf", 0.5733, 0.251, 0.1214], ["O", 0.8636, 0.1126, 0.3918], ["Hf", 0.7871, 0.3047, 0.9074], ["O", 0.5651, 0.0937, 0.992], ["O", 0.2752, 0.8027, 0.42], ["O", 0.6033, 0.3391, 0.9598], ["O", 0.1882, 0.456, 0.6097], ["Hf", 0.2081, 0.6757, 0.0233], ["O", 0.7353, 0.4009, 0.7633], ["Hf", 0.223, 0.0051, 0.906], ["Be", 0.6441, 0.7176, 0.9639], ["Hf", 0.4814, 0.4798, 0.9478], ["O", 0.4379, 0.22, 0.2445], ["O", 0.0474, 0.2648, 0.1704], ["O", 0.4213, 0.3619, 0.5295], ["O", 0.7896, 0.8465, 0.4748], ["O", 0.8664, 0.6095, 0.4373], ["Hf", 0.9056, 0.82, 0.0782], ["Be", 0.9364, 0.1046, 0.7417], ["O", 0.8747, 0.0234, 0.6245], ["Hf", 0.0278, 0.7402, 0.7834], ["O", 0.0837, 0.6132, 0.3478], ["Be", 0.2913, 0.3183, 0.984], ["O", 0.6255, 0.0961, 0.2265], ["O", 0.482, 0.4886, 0.7584], ["O", 0.2538, 0.3638, 0.3122], ["O", 0.3683, 0.6431, 0.9308], ["Hf", 0.3959, 0.1177, 0.6488], ["O", 0.7849, 0.6954, 0.0155], ["O", 0.1765, 0.7895, 0.1925], ["O", 0.3977, 0.3589, 0.0746], ["Hf", 0.5995, 0.3918, 0.6293], ["Be", 0.5603, 0.8888, 0.4872], ["O", 0.3049, 0.7017, 0.6426], ["O", 0.2773, 0.4008, 0.8707], ["Be", 0.6125, 0.4792, 0.3017], ["O", 0.7338, 0.8694, 0.1997], ["O", 0.3052, 0.8662, 0.0131], ["O", 0.6804, 0.3863, 0.2092], ["O", 0.7252, 0.5876, 0.6436], ["Be", 0.4571, 0.4684, 0.4408], ["Be", 0.5535, 0.8197, 0.7311], ["Hf", 0.476, 0.0613, 0.333], ["Be", 0.9257, 0.6174, 0.3064], ["Be", 0.3964, 0.5885, 0.3028], ["Be", 0.2274, 0.9215, 0.1395], ["O", 0.9189, 0.4376, 0.6105], ["O", 0.5786, 0.6044, 0.0412], ["O", 0.2958, 0.956, 0.6115], ["Hf", 0.6982, 0.6644, 0.4826], ["Be", 0.4221, 0.8002, 0.9374], ["O", 0.6552, 0.7457, 0.8216], ["O", 0.8081, 0.9238, 0.9453], ["Hf", 0.1247, 0.273, 0.8074], ["O", 0.8764, 0.6009, 0.8153], ["O", 0.0513, 0.8986, 0.3817], ["O", 0.2113, 0.2015, 0.9607], ["O", 0.2554, 0.2258, 0.6723], ["O", 0.8215, 0.4601, 0.0146], ["Be", 0.3031, 0.8013, 0.2814], ["Hf", 0.8745, 0.9432, 0.3374], ["O", 0.0514, 0.0793, 0.8433], ["O", 0.1486, 0.6092, 0.8384], ["O", 0.9096, 0.003, 0.1532], ["Hf", 0.9328, 0.2468, 0.5078], ["O", 0.3866, 0.0695, 0.8281], ["O", 0.1354, 0.0091, 0.0713], ["Hf", 0.0282, 0.5476, 0.5192], ["Hf", 0.2099, 0.984, 0.4459], ["O", 0.7956, 0.1834, 0.0534], ["O", 0.7393, 0.2597, 0.5537], ["O", 0.3453, 0.1324, 0.4563], ["O", 0.911, 0.4938, 0.2289], ["O", 0.464, 0.4624, 0.2837]]}, "run_times": ["r²SCAN and HSE06 on the channel's crystal in our DFT code (8 atoms): 8 s on 16 vCPUs (Intel Xeon).", "melt, quench and vibrations of the glass with PET-MAD, 6 runs (115 atoms): 3,082 to 3,896 s each on 4 vCPUs (AMD EPYC).", "r²SCAN relaxation of the glass in our DFT code, 6 runs (115 atoms): 161 to 520 s each on 16 vCPUs (AMD EPYC, Intel Xeon).", "levels of the glass in our DFT code, once with HSE06 and twice with dielectric-dependent PBE0, 6 runs (115 atoms): 367 to 739 s each on 16 vCPUs (AMD EPYC, Intel Xeon).", "melt and quench of the insulator on the channel with PET-MAD, 10 runs (290 atoms): 1,060 to 2,230 s each on 16 vCPUs (AMD EPYC, Intel Xeon).", "r²SCAN relaxation of the stack in our DFT code, 10 runs (386 atoms): 201 to 643 s each on 16 vCPUs (AMD EPYC, Intel Xeon)."]}